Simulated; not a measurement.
{"formula": "Na3Fe2SbO6", "space_group": "C2/m", "property": "magnetic ground state among collinear orders", "method": {"name": "r²SCAN+U (U = 2.5 eV on Fe)", "program": "dft", "known_error": "On oxides and halides with a U in our tests, it told rightly whether a magnet has a net moment or is an antiferromagnet in 158 of 184, missed measured ordered moments by 0.3 μB on average, and gave an order to 10 of 11 that really have none. Its competing phases and elements may have used one too. Put on one zero, their energies agreed within 0.13 meV per atom in nine of ten, but about one magnetic run in fifty ended in another state."}, "notes": ["The moments are spins alone, and a site's is that within a sphere whose radius is about 0.4 of its atom's shortest bond.", "A label such as O2 counts that element's sites, in the structure's order.", "The values with spin–orbit coupling rest on a further run, with no atom moved and the spins started along c. All the others leave it out.", "In our tests on oxides, the gap in r²SCAN with a U missed measured ones by 0.5 eV on average, and was about as often too wide as too narrow."], "caution": "Some of these results are doubtful; see the notes after them.", "structure": {"cell": {"a": 5.47, "b": 9.384, "c": 5.651, "beta": 109.55}, "sites": [["Na", "2a", 0, 0, 0], ["Na", "4g", 0, 0.3253, 0], ["Fe", "4h", 0, 0.1669, 0.5], ["Sb", "2d", 0, 0.5, 0.5], ["O", "4i", 0.2558, 0, 0.6999], ["O", "8j", 0.2205, 0.3445, 0.7096]], "relaxed_in": "r²SCAN+U (U = 2.5 eV on Fe)", "starting_structure": "a measured one from the Crystallography Open Database"}, "values": {"magnetic_order": "antiferromagnetic", "kind_of_order_is_decided_in_this_method": true, "net_moment_μB_per_formula_unit": 0.0, "site_moments_μB": {"Fe": [3.49, -3.49], "O2": [0.06, -0.06]}, "with_spin_orbit": {"sizes_of_spin_moments_μB": {"Fe": 3.49}}, "without_it_on_the_same_k_points": {"sizes_of_spin_moments_μB": {"Fe": 3.49}}, "list_of_orders": [{"order": "the ground state's order (spins opposed in all of the Fe–Fe pairs at 3.13 Å, none at 3.15 Å, none at 5.61 Å and none at 5.65 Å)", "energy_meV_per_magnetic_atom": -2.0}, {"order": "spins opposed in all of the Fe–Fe pairs at 3.13 Å, none at 3.15 Å, all at 5.61 Å and all at 5.65 Å", "energy_meV_per_magnetic_atom": -1.9}, {"order": "spins opposed in none of the Fe–Fe pairs at 3.13 Å, half at 3.15 Å, half at 5.61 Å and none at 5.65 Å", "energy_meV_per_magnetic_atom": -0.3}, {"order": "spins opposed in none of the Fe–Fe pairs at 3.13 Å, half at 3.15 Å, half at 5.61 Å and all at 5.65 Å", "energy_meV_per_magnetic_atom": -0.2}, {"order": "parallel spins", "energy_meV_per_magnetic_atom": 0}]}, "ground_state": {"method": "r²SCAN+U", "program": "dft", "energy_above_hull_meV_per_atom": 0}, "notes_on_the_results": {"notes": ["By their coarse meshes of k-points, the list's energies can be several meV off.", "Spins are opposed in all of the Fe–Fe pairs at 3.13 Å and in none at 3.15 Å. The spins form (010) layers 1.6 to 3.1 Å apart, two up and two down.", "This is the lowest state found from 13 collinear starts. The list's distances and energies, per Fe, are from rougher runs with fewer k-points, on the structure relaxed from parallel spins. With the full k-points, and relaxed only where that promised a gain, this state lies 2.0 meV per Fe below parallel spins. Relaxing this order promised next to no gain, so its structure is the one to which the parallel start relaxed. The list leaves out further states, from −0.1 up.", "The electrons with a U may settle in several states, and this is the lowest that a search found in this cell."]}}